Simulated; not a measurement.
{"step": "Ir(cyclo[CCHCHCHCH])(CO)2* → Ir(CO)2* + cyclo[CCHCHCHCH]*", "face": "Ir(111)", "about": "Part of a network of reactions for the thermal atomic layer deposition of Ir on itself. The slab was cut from the crystal at rev-vdW-DF2's lattice (a = 3.859 Å), and is 11.1 Å thick, with its lowest 67% of atoms held. In rev-vdW-DF2's tests of this slab with Cl, CO and an adatom, a finer k-mesh than the energies' moved an energy of adsorption by up to 0.02 eV (1.0%), a wider cell (where the site was the same) by 0.05 eV (2.3%), and more held layers by 0.06 eV (2.9%), where the percentages are of those energies' mean size.", "method": "Plane-wave PAW DFT in our DFT code. rev-vdW-DF2 made the structures and vibrations, from starts that learned potentials proposed, and r²SCAN+rVV10, optB88-vdW and RPBE are single points on those structures. optB88-vdW is close kin to rev-vdW-DF2, so their agreement shows little, and RPBE has no dispersion, so it binds large fragments too weakly. A star marks what is adsorbed. Each fragment is alone in its cell on a clean face, where a film that grows is crowded and rough. Energies are electronic, with no zero-point energy unless they say so. The slab is Ir150, with its lowest 100 atoms held, in a cell of 1.61 nm² by 30 Å, with a dipole correction. Its k-mesh is 2×2 shifted for structures and 3×3 shifted for energies, which are extrapolated from a Gaussian smearing of 0.2 eV. Each energy had a search for lower electronic states. rev-vdW-DF2's also tested for a magnet, and the other methods have spin only where it found one. Wavenumbers are with the slab held still, so by the reduced mass the stretch of a bond to one of its atoms is too low, by up to about half where that atom is much the lighter. Reactants and products are each at their lowest found, and apart, from runs that aren't among those timed here. Atoms count as bonded within 1.22 times the sum of their covalent radii plus 0.1 Å, and hollows of different stacking aren't told apart.", "search": "The learned potential PET-MAD began 32 scans, and refined the lowest, which it also tried at 24 other places. Another learned potential climbed from 32 copies of the lowest tops. DFT tried 5 of the lowest paths, and a lower one may exist. Moves between sites and conformers are taken to be faster than the step. One calculator jumped between all these structures, which is the likely cause of any warning on its trajectory's energy.", "known_errors": ["Against 15 barriers of small molecules on Ru, Rh, Ir and NiAl, derived from measurements (three are those of functionals that match molecular beams, one of them RPBE), the mean absolute error was 0.41 eV (46% of the mean size) in rev-vdW-DF2, 0.50 (55%) in r²SCAN+rVV10, 0.35 (39%) in optB88-vdW and 0.16 (18%) in RPBE. On average rev-vdW-DF2 put the 7 from the gas 0.56 eV (77%) too low, the 5 splittings on the surface 0.29 eV (31%) too low and the 3 recombinations 0.28 eV (22%) too high. In rev-vdW-DF2, 29 differences between them of over 0.2 eV (0.87 on average) were 58% off, and 86% had the right sign. So rev-vdW-DF2 missed our pass mark (0.2 eV and 25%, with differences under 50% off and 85% right in sign). RPBE met it. Trends between faces are barely tested. No measured case had a halogen, a precursor or a large ligand, or was on Mo or a silicide.", "In all 26 whole reactions that were checked against tabulated enthalpies (of metal halides, carbonyls and RuO₄), all four methods put the way from the gaseous precursor to the film too far uphill, by a mean 1.6 to 1.9 eV a molecule (47% to 57% of the mean size). Their spread doesn't show this error, and how it's shared among the steps is unknown.", "A random 162 steps were searched again on PET-MAD alone, about three times as hard and from another seed. In rev-vdW-DF2 its top was over 0.1 eV lower (about 14% of a typical barrier) in 24, and that much higher in 11. Only 10 of the lower ones were converged saddles that lead to the products, and those were at most 0.5 eV lower.", "As a test of the program alone, VASP made r²SCAN+rVV10 single points on the same structures for 1099 steps of smaller fragments without spin. Its barriers differed from our DFT code's by a mean 0.004 eV (0.6% of their mean size), and by at most 0.03."], "outcome": "The top is a saddle that was converged on DFT's forces, with a negative curvature along its mode. DFT relaxations from its two sides gave the structures before and after it. Those could stop at 0.05 eV/Å, so either may be a shelf and no true minimum.", "top_above_the_reactants_eV": {"rev-vdW-DF2": 0.84, "r²SCAN+rVV10": 0.91, "optB88-vdW": 0.74, "RPBE": 0.62, "range": "0.29 eV, 37% of their mean size (0.17 eV without RPBE)"}, "reaction_energy_eV": {"rev-vdW-DF2": 0.73, "r²SCAN+rVV10": 0.76, "optB88-vdW": 0.72, "RPBE": 0.53, "range": "0.23 eV, 34% of their mean size (0.04 eV without RPBE)", "signs": "agree"}, "rates": {"about": "By transition-state theory, at kT/h over the highest in free energy of the top and the two sides, with no tunnelling, diffusion or count of equivalent paths. Where two fragments meet, a constant is per site, and is to be multiplied by both coverages. The adsorbate's atoms vibrate harmonically on a rigid slab, with imaginary modes and those under 50 cm⁻¹ raised to that, which understates the entropy of what is loosely bound.", "°C": [200, 300, 400], "forward": {"rev-vdW-DF2_zero_point_change_to_the_top_eV": -0.01, "rev-vdW-DF2_prefactor_over_the_top_at_300_°C_per_s": "3.2e+13", "log10_rate_constant_per_s": {"rev-vdW-DF2": [4.6, 6.2, 7.4], "r²SCAN+rVV10": [3.8, 5.6, 6.8], "optB88-vdW": [5.7, 7.1, 8.1], "RPBE": [7.0, 8.2, 9.0], "range": [3.2, 2.6, 2.2], "range_without_RPBE": [1.9, 1.5, 1.3]}}, "backward": {"rev-vdW-DF2_zero_point_change_to_the_top_eV": 0.0, "rev-vdW-DF2_prefactor_over_the_top_at_300_°C_per_s": "8.6e+12", "log10_rate_constant_per_s": {"rev-vdW-DF2": [11.7, 12.0, 12.2], "r²SCAN+rVV10": [11.3, 11.6, 11.8], "optB88-vdW": [12.7, 12.8, 12.8], "RPBE": [11.9, 12.1, 12.3], "range": [1.4, 1.2, 1.0], "range_without_RPBE": [1.4, 1.2, 1.0]}}}, "in_rev-vdW-DF2": {"apart": {"Ir(cyclo[CCHCHCHCH])(CO)2*": "Ir to 3 Ir; C to 1 Ir (×6)", "Ir(CO)2*": "Ir to 3 Ir", "cyclo[CCHCHCHCH]*": "C to 2 Ir; C to 1 Ir (×4)"}, "along_the_path": {"before": {"eV_against_the_top_on_the_structures_mesh": -0.49, "parting_Ir1–C2_Å": 2.11, "bonded": "Ir to 3 Ir; C to 1 Ir (×5)"}, "top": {"eV_against_the_top_on_the_structures_mesh": 0.0, "parting_Ir1–C2_Å": 2.54, "bonded": "Ir to 3 Ir; C to 1 Ir (×3)"}, "after": {"eV_against_the_top_on_the_structures_mesh": -0.08, "parting_Ir1–C2_Å": 3.16, "bonded": "Ir to 3 Ir; C to 3 Ir; C to 1 Ir (×2)"}}, "at_the_top": {"bonds_to_the_slab_Å": {"Ir1–Ir(s)": [2.62, 2.71, 2.75], "C2–Ir(s)": [2.04], "C3–Ir(s)": [2.2], "C9–Ir(s)": [2.21]}, "own_bonds_Å": {"C2–C3": 1.48, "C3–C5": 1.46, "C5–C7": 1.37, "C2–C9": 1.48, "C7–C9": 1.46, "Ir1–C11": 1.87, "C11–O12": 1.16, "Ir1–C13": 1.86, "C13–O14": 1.16}, "bader_charge_e": -0.08, "bader_charges_e": {"Ir1": 0.4, "C2": -0.21, "C3": -0.1, "C5": -0.03, "C7": -0.03, "C9": -0.11, "C11": 0.95, "O12": -1.1, "C13": 0.97, "O14": -1.09}, "work_function_eV": {"clean": 5.75, "with_it": 5.33}, "d_band_centre_of_the_bonded_atoms_when_clean_eV": -2.13, "largest_move_of_a_slab_atom_Å": 0.09, "wavenumbers_cm-1": "46i 36 43 59 72 91 97 116 133 142 225 280 351 401 418 464 493 506 530 565 583 736 787 788 801 835 899 965 989 1023 1078 1106 1235 1258 1334 1452 1978 2020 3059 3060 3118 3134", "structure_Å": "Ir1 0.00 0.00 2.22; C2 -2.18 -1.25 1.82; C3 -3.49 -0.65 2.19; H4 -3.57 0.40 2.47; C5 -4.24 -1.68 2.90; H6 -5.22 -1.51 3.34; C7 -3.53 -2.85 2.91; H8 -3.85 -3.79 3.37; C9 -2.27 -2.67 2.21; H10 -1.38 -3.24 2.48; C11 -1.00 0.84 3.55; O12 -1.59 1.43 4.36; C13 1.61 0.23 3.13; O14 2.60 0.37 3.70; Ir(s) -1.30 -0.71 0.05; Ir(s) 1.47 -0.73 0.06; Ir(s) 0.10 1.67 0.04; Ir(s) -4.04 -0.67 0.06; Ir(s) -2.61 -3.12 0.07"}}, "notes": ["Whatever has over nine atoms other than H is in a wider cell than the rest. Each energy is taken against its own cell's clean slab."], "doubts": ["Some of these results are doubtful; see the notes after them."], "notes_on_the_results": {"doubts": ["Ir(cyclo[CCHCHCHCH])(CO)2* has a ring that lies on the slab, and holds its Ir by only one carbon, so it's well on the way to splitting."]}, "run_times": ["a search for a fragment's poses with the learned potential PET-MAD (164 atoms): 2,311 s on 16 vCPUs (AMD EPYC).", "a search for a step's saddles with the learned potential PET-MAD (164 atoms): 2,343 s on 16 vCPUs (AMD EPYC).", "rev-vdW-DF2 search for a saddle and its ends in our DFT code, with the learned potential PET-MAD choosing the steps, 2 runs (164 atoms): 2,035 to 5,322 s each on 16 vCPUs (AMD EPYC).", "rev-vdW-DF2 relaxation of a slab in our DFT code (150 atoms): 177 s on 16 vCPUs (AMD EPYC).", "a run of our DFT code that needed more memory, 2 runs (150 to 164 atoms): 260 to 407 s each on 16 vCPUs (AMD EPYC).", "rev-vdW-DF2 single point on a slab in our DFT code, with a search for lower electronic states, 2 runs (150 to 164 atoms): 944 to 962 s each on 32 vCPUs (AMD EPYC, Intel Xeon).", "r²SCAN+rVV10 single point on a slab in our DFT code, with a search for lower electronic states, 2 runs (150 to 164 atoms): 475 to 886 s each on 16 vCPUs (AMD EPYC, Intel Xeon).", "optB88-vdW single point on a slab in our DFT code, with a search for lower electronic states, 2 runs (150 to 164 atoms): 189 to 486 s each on 16 vCPUs (AMD EPYC).", "RPBE single point on a slab in our DFT code, with a search for lower electronic states, 2 runs (150 to 164 atoms): 123 to 341 s each on 16 vCPUs (AMD EPYC).", "rev-vdW-DF2 single point on a slab in our DFT code, with a search for lower electronic states (150 atoms): 111 s on 16 vCPUs (AMD EPYC).", "searches for saddles and their ends with a learned potential, and not DFT (164 atoms): 34 s on one shared H100.", "rev-vdW-DF2 force constants of an adsorbate by finite differences in our DFT code, 3 runs (164 atoms): 1,971 to 2,689 s each on 16 vCPUs (AMD EPYC)."]}